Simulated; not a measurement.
{"formula": "NaNiO2", "space_group": "C2/m", "property": "formation and cohesive energy", "units": {"formation energy": "eV per atom", "cohesive energy": "eV per atom"}, "notes": ["The measured volume is a single paper's, mostly at room temperature, and other papers' can differ from it by 1 or 2%.", "These energies are for 0 K, without zero-point motion, and without spin–orbit coupling unless their method names it.", "The starting structure is a measured one from the Crystallography Open Database, with 4 atoms in the primitive cell.", "The ground states with a U are in r²SCAN+U (U = 2.4 eV on Ni) and PBE+U (U = 6.2 eV on Ni).", "Each ground state has the lowest of a few collinear magnetic orders, which needn't be the real crystal's.", "A method without structure_from relaxed the crystal itself. Its time sums all of its runs on this crystal, with any search of magnetic orders. A method with structure_from starts from that ground state, whose runs its time leaves out, and so does one with relaxed_again_from, which then relaxes the crystal by its own method. Runs on elements and free atoms, which many crystals share, are mostly left out too. Machines differ, so like runs' times can differ severalfold. K-points are counted before symmetry."], "notes_on_several_methods": [{"methods": ["LDA", "PBEsol", "optB86b-vdW", "optB88-vdW", "PBE+D3", "rev-vdW-DF2", "revPBE+D3", "rVV10", "vdW-DF-cx", "vdW-DF3-opt2", "revTPSS"], "note": "The ground state's runs didn't search the filling of the open d or f shell, so a state of lower energy, perhaps with a gap, may have been missed."}, {"methods": ["B3LYP", "HSE06", "HSE06+D3", "HSEsol", "PBE0", "r²SCAN0", "r²SCANh"], "note": "Elemental Ni's magnetic order and energy are in doubt, since its d orbitals have several states. In our tests in HSE06, a ferromagnet of lower symmetry lay 0.05 eV per atom below the cubic one that was compared."}], "calculated": {"the local density approximation": [{"method": "LDA", "program": "our DFT code", "notes": ["Its PAW files were made for PBE, and in tests two programs' LDA formation energies typically differed by 0.01 eV per atom, and by 0.02 in oxides."], "values": {"formation energy": -1.374}, "volume_above_measured_percent": -6.4, "magnetic_order": "antiferromagnetic", "vCPU_hours": 1.6, "longest_run": "Our DFT code, LDA single point with band energies (16 atoms, 1,728 k-points, bands at 418 k-points, spin-polarised): 80 s on 16 vCPUs (Intel Xeon)"}], "GGAs": [{"method": "BLYP", "program": "our DFT code", "values": {"formation energy": -1.244}, "volume_above_measured_percent": 6.2, "magnetic_order": "antiferromagnetic, undecided", "vCPU_hours": 0.25, "longest_run": "Our DFT code, BLYP single point with band energies (8 atoms, 507 k-points, bands at 411 k-points, spin-polarised): 16 s on 16 vCPUs (AMD EPYC)"}, {"method": "PBE", "program": "our DFT code", "values": {"formation energy": -1.117}, "volume_above_measured_percent": 2.7, "magnetic_order": "antiferromagnetic", "vCPU_hours": 0.95, "longest_run": "Our DFT code, PBE single point with band energies (8 atoms, 2,880 k-points, bands at 416 k-points, spin-polarised): 46 s on 16 vCPUs (Intel Xeon)"}, {"method": "PBEsol", "program": "our DFT code", "values": {"formation energy": -1.162}, "volume_above_measured_percent": -2.0, "magnetic_order": "antiferromagnetic", "vCPU_hours": 1.6, "longest_run": "Our DFT code, PBEsol relaxation (4 atoms, 5,760 k-points, spin-polarised, 5 steps): 85 s on 16 vCPUs (AMD EPYC)"}, {"method": "revPBE", "program": "our DFT code", "values": {"formation energy": -0.99}, "volume_above_measured_percent": 6.3, "magnetic_order": "antiferromagnetic, undecided", "vCPU_hours": 0.3, "longest_run": "Our DFT code, revPBE single point with band energies (8 atoms, 507 k-points, bands at 416 k-points, spin-polarised): 16 s on 16 vCPUs (AMD EPYC)"}, {"method": "RPBE", "program": "our DFT code", "values": {"formation energy": -0.984}, "volume_above_measured_percent": 7.5, "magnetic_order": "antiferromagnetic, undecided", "vCPU_hours": 0.27, "longest_run": "Our DFT code, RPBE single point (16 atoms, 96 k-points, spin-polarised, light settings): 11 s on 4 vCPUs (AMD EPYC)"}], "GGAs with dispersion forces": [{"method": "BEEF-vdW", "program": "VASP 6.6.1", "values": {"formation energy": -1.149}, "volume_above_measured_percent": 4.4, "magnetic_order": "ferromagnetic, undecided"}, {"method": "optB86b-vdW", "program": "VASP 6.6.1", "values": {"formation energy": -1.277}, "volume_above_measured_percent": -0.4, "magnetic_order": "ferromagnetic, undecided"}, {"method": "optB88-vdW", "program": "VASP 6.6.1", "values": {"formation energy": -1.363}, "volume_above_measured_percent": 0.5, "magnetic_order": "ferromagnetic, undecided"}, {"method": "PBE+D3", "program": "our DFT code", "values": {"formation energy": -1.187}, "volume_above_measured_percent": -0.8, "magnetic_order": "antiferromagnetic, undecided", "vCPU_hours": 0.91, "longest_run": "Our DFT code, PBE+D3 relaxation (4 atoms, 5,184 k-points, spin-polarised, 6 steps): 32 s on 16 vCPUs (Intel Xeon)"}, {"method": "rev-vdW-DF2", "program": "VASP 6.6.1", "values": {"formation energy": -1.26}, "volume_above_measured_percent": 0.0, "magnetic_order": "ferromagnetic, undecided"}, {"method": "revPBE+D3", "program": "our DFT code", "values": {"formation energy": -1.125}, "volume_above_measured_percent": -0.8, "magnetic_order": "antiferromagnetic, undecided", "vCPU_hours": 1.0, "longest_run": "Our DFT code, revPBE+D3 relaxation (4 atoms, 5,760 k-points, spin-polarised, 3 steps): 46 s on 16 vCPUs (AMD EPYC)"}, {"method": "rVV10", "program": "VASP 6.6.1", "values": {"formation energy": -1.324}, "volume_above_measured_percent": 2.6, "magnetic_order": "ferromagnetic, undecided"}, {"method": "vdW-DF-cx", "program": "VASP 6.6.1", "values": {"formation energy": -1.208}, "volume_above_measured_percent": -0.6, "magnetic_order": "ferromagnetic, undecided"}, {"method": "vdW-DF2", "program": "VASP 6.6.1", "values": {"formation energy": -1.441}, "volume_above_measured_percent": 7.2, "magnetic_order": "ferromagnetic, undecided"}, {"method": "vdW-DF3-opt2", "program": "VASP 6.6.1", "values": {"formation energy": -1.29}, "volume_above_measured_percent": -0.7, "magnetic_order": "ferromagnetic, undecided"}], "meta-GGAs": [{"method": "LAK", "program": "VASP 6.6.1", "values": {"formation energy": -1.548}, "volume_above_measured_percent": 0.1, "magnetic_order": "ferromagnetic, undecided"}, {"method": "MS2", "program": "VASP 6.6.1", "values": {"formation energy": -1.381}, "volume_above_measured_percent": -2.3, "magnetic_order": "ferromagnetic, undecided"}, {"method": "revTPSS", "program": "VASP 6.6.1", "notes": ["In our tests this functional took one or more elements, which it isn't run on, to energies that seem too low by over 0.1 eV per atom. A compound could do the same."], "values": {"formation energy": -1.145}, "volume_above_measured_percent": -0.5, "magnetic_order": "ferromagnetic, undecided"}, {"method": "r²SCAN", "program": "our DFT code", "values": {"formation energy": -1.403, "cohesive energy": 4.26}, "volume_above_measured_percent": -2.1, "magnetic_order": "ferromagnetic, undecided", "vCPU_hours": 0.47, "longest_run": "Our DFT code, r²SCAN single point (16 atoms, 96 k-points, spin-polarised, light settings): 17 s on 4 vCPUs (Intel Xeon)"}, {"method": "r²SCAN", "program": "VASP 6.6.1", "values": {"formation energy": -1.42, "cohesive energy": 4.25}, "volume_above_measured_percent": -2.2, "magnetic_order": "ferromagnetic, undecided"}, {"method": "r²SCAN+D3", "program": "our DFT code", "values": {"formation energy": -1.441}, "volume_above_measured_percent": -3.5, "magnetic_order": "ferromagnetic, undecided", "vCPU_hours": 0.68, "longest_run": "Our DFT code, r²SCAN+D3 relaxation (16 atoms, 288 k-points, spin-polarised, 5 steps): 36 s on 16 vCPUs (AMD EPYC)"}, {"method": "r²SCAN+D4", "program": "our DFT code", "values": {"formation energy": -1.427}, "volume_above_measured_percent": -2.9, "magnetic_order": "ferromagnetic, undecided", "vCPU_hours": 0.57, "longest_run": "Our DFT code, r²SCAN+D4 single point (16 atoms, 288 k-points, spin-polarised): 23 s on 16 vCPUs (Intel Xeon)"}, {"method": "r²SCAN+rVV10", "program": "our DFT code", "values": {"formation energy": -1.446, "cohesive energy": 4.38}, "volume_above_measured_percent": -3.2, "magnetic_order": "ferromagnetic, undecided", "vCPU_hours": 0.72, "longest_run": "Our DFT code, r²SCAN+rVV10 relaxation (16 atoms, 288 k-points, spin-polarised, 5 steps): 33 s on 16 vCPUs (Intel Xeon)"}], "functionals with a Hubbard U": [{"method": "PBE+U", "program": "our DFT code", "is_fitted_to_such_measurements": true, "notes": ["The reference energies of O₂, F₂, Cl₂ and each metal with a U, and most values of U, were fitted to measured formation enthalpies, which may have included this crystal's."], "values": {"formation energy": -1.253}, "volume_above_measured_percent": 5.2, "magnetic_order": "antiferromagnetic", "vCPU_hours": 0.94, "longest_run": "Our DFT code, PBE+U relaxation (8 atoms, 2,592 k-points, spin-polarised, 6 steps): 36 s on 16 vCPUs (AMD EPYC)"}, {"method": "r²SCAN+U", "program": "our DFT code", "is_fitted_to_such_measurements": true, "notes": ["The reference energies of O₂, F₂, Cl₂ and each metal with a U, and most values of U, were fitted to measured formation enthalpies, which may have included this crystal's."], "values": {"formation energy": -1.359}, "volume_above_measured_percent": -1.4, "magnetic_order": "antiferromagnetic", "vCPU_hours": 0.43, "longest_run": "Our DFT code, r²SCAN+U single point (4 atoms, 1,152 k-points, spin-polarised): 19 s on 4 vCPUs (Intel Xeon)"}], "hybrid functionals": [{"method": "B3LYP", "program": "our DFT code", "values": {"formation energy": -1.456}, "volume_above_measured_percent": 0.9, "magnetic_order": "ferromagnetic, undecided", "vCPU_hours": 2.7, "longest_run": "Our DFT code, B3LYP single point (16 atoms, 64 k-points, spin-polarised): 3.8 min on 16 vCPUs (AMD EPYC)"}, {"method": "HSE06", "program": "our DFT code", "values": {"formation energy": -1.349}, "volume_above_measured_percent": -1.9, "magnetic_order": "antiferromagnetic", "vCPU_hours": 3.6, "longest_run": "Our DFT code, HSE06 relaxation (16 atoms, 64 k-points, spin-polarised, 6 steps): 3.2 min on 16 vCPUs (AMD EPYC)", "notes_on_the_results": {"notes": ["Its formation energy is from bcc Na (space group Im-3m), fcc Ni (space group Fm-3m, antiferromagnetic in the lowest state that our search found in HSE06, unlike the real metal) and O₂ molecules."]}}, {"method": "HSE06+D3", "program": "our DFT code", "values": {"formation energy": -1.433}, "volume_above_measured_percent": -5.5, "magnetic_order": "antiferromagnetic, undecided", "vCPU_hours": 3.4, "longest_run": "Our DFT code, HSE06+D3 single point (16 atoms, 64 k-points, spin-polarised): 4.1 min on 16 vCPUs (AMD EPYC)"}, {"method": "HSEsol", "program": "our DFT code", "values": {"formation energy": -1.402}, "volume_above_measured_percent": -5.0, "magnetic_order": "ferromagnetic, undecided", "vCPU_hours": 8.4, "longest_run": "Our DFT code, HSEsol relaxation (16 atoms, 64 k-points, spin-polarised, 5 steps): 12 min on 16 vCPUs (AMD EPYC)"}, {"method": "PBE0", "program": "our DFT code", "values": {"formation energy": -1.363}, "volume_above_measured_percent": -2.0, "magnetic_order": "antiferromagnetic, undecided", "vCPU_hours": 3.8, "longest_run": "Our DFT code, PBE0 single point (16 atoms, 64 k-points, spin-polarised): 5.0 min on 16 vCPUs (Intel Xeon)", "notes_on_the_results": {"notes": ["Its formation energy is from bcc Na (space group Im-3m), fcc Ni (space group Fm-3m, antiferromagnetic in the lowest state that our search found in PBE0, unlike the real metal) and O₂ molecules."]}}, {"method": "r²SCAN0", "program": "our DFT code", "values": {"formation energy": -1.559}, "volume_above_measured_percent": -4.0, "magnetic_order": "antiferromagnetic", "vCPU_hours": 3.4, "longest_run": "Our DFT code, r²SCAN0 single point (16 atoms, 64 k-points, spin-polarised): 2.5 min on 16 vCPUs (AMD EPYC)", "notes_on_the_results": {"notes": ["Its formation energy is from bcc Na (space group Im-3m), fcc Ni (space group Fm-3m, antiferromagnetic in the lowest state that our search found in r²SCAN0, unlike the real metal) and O₂ molecules."]}}, {"method": "r²SCANh", "program": "our DFT code", "values": {"formation energy": -1.477}, "volume_above_measured_percent": -3.0, "magnetic_order": "antiferromagnetic", "vCPU_hours": 4.5, "longest_run": "Our DFT code, r²SCANh single point (16 atoms, 64 k-points, spin-polarised): 5.5 min on 16 vCPUs (AMD EPYC)"}]}, "without_a_value": [{"methods": ["SCAN in VASP"], "why": "Our set-up doesn't run it."}, {"methods": ["AM05 in VASP"], "why": "It ran, and gave no value of this that we count. Its report says: Elemental O couldn't be calculated in AM05, so there is no formation energy."}, {"methods": ["OFR2 in VASP"], "why": "Our set-up doesn't run it."}]}